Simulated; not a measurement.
{"formula": "Ta4Nb2Sn3C3", "space_group": "C2/c", "property": "orbital make-up of the electronic states", "method": {"name": "r²SCAN, with Löwdin's projections of the states", "program": "our DFT code", "known_error": "In our tests on 61 crystals, our DFT code and VASP agreed within 0.05 eV on a centre and 1 point on a share nine times in ten, but another choice of orbitals often changes a share by 10 to 60% of itself, and typically moves a centre by 0.1 eV, or by 0.3 for an early metal's d and 0.7 for a metal's p."}, "notes": ["Our DFT code projects the states on free atoms' orbitals, made orthogonal by Löwdin's method, and our own script averages over energy, so counts and shares are approximate.", "A shell's centre is the mean energy of the middle 80% of its filled states, over all its element's atoms, and its marks are the means around their 10% and 90% points. Its count includes its share of the bonds, so a formally empty shell has one too.", "Energies are from the Fermi level, and states are counted down to −17 eV. A shell may have gaps between its marks, so its centre is a mean and needn't be a level. Weight in a distant band can pull a mark far out, and the centre too.", "Densities of states are of both spins, and are converged to about 5%, except beside narrow peaks and in dips. Those at the Fermi level are averaged over about 0.1 eV, so beside a steep edge they take in its tail.", "The rest of the states lies in shells that aren't named, such as most elements' outer s, or in no orbital, as between the atoms. Most metals' empty p shells aren't projected on, so their neighbours' counts and shares take in part of that weight.", "These states are calculated without spin–orbit coupling, which would split Sn 5p and Ta 5d.", "The remaining notes are on the crystal's structure and ground state.", "r²SCAN puts grey tin, the reference for Sn, about 0.1 eV per atom too far below white tin, the metal (against the real difference in Mehl et al., arXiv:2010.07168). So a metal's formation energy can be about 0.1 eV too high for each Sn atom, as our fit to measured intermetallics also finds, with a wide scatter. That changes its energy above the hull only where elemental Sn is a competing phase."], "structure": {"cell": {"a": 9.776, "b": 5.646, "c": 14.08, "beta": 103.37}, "sites": [["Ta", "8f", 0.1105, 0.088, 0.0819], ["Ta", "8f", 0.2251, 0.0809, 0.418], ["Nb", "8f", 0.0529, 0.4191, 0.9162], ["Sn", "4e", 0, 0.9181, 0.25], ["Sn", "8f", 0.1677, 0.4158, 0.2509], ["C", "4c", 0.25, 0.25, 0], ["C", "8f", 0.0856, 0.2436, 0.5]], "relaxed_in": "r²SCAN", "starting_structure": "a calculated one from the Open Quantum Materials Database"}, "values": {"filled_shells": {"Ta 5d": {"electrons_per_atom": 4.0, "centre_eV": -3.63, "lower_mark_eV": null, "upper_mark_eV": -0.6}, "Nb 4d": {"electrons_per_atom": 4.2, "centre_eV": -3.33, "lower_mark_eV": -8.1, "upper_mark_eV": -0.6}, "Sn 5s": {"electrons_per_atom": 1.4, "centre_eV": -8.22, "lower_mark_eV": -10.8, "upper_mark_eV": -3.9}, "Sn 5p": {"electrons_per_atom": 2.7, "centre_eV": -3.94, "lower_mark_eV": null, "upper_mark_eV": -1.4}, "C 2p": {"electrons_per_atom": 3.2, "centre_eV": -5.13, "lower_mark_eV": -6.7, "upper_mark_eV": -3.5}}, "states_at_the_fermi_level_per_eV_per_atom": 0.36, "mean_states_per_eV_per_atom_in_ranges_from_the_fermi_level": {"−1.5 to 0 eV": 0.41, "−0.3 to 0 eV": 0.35, "0 to 0.3 eV": 0.42, "0 to 1.5 eV": 0.56}, "shares_at_the_fermi_level_percent": {"Ta 5d": 47, "Nb 4d": 27, "Sn 5p": 13, "C 2p": 6, "Sn 5s": 3, "the rest": 4}, "states_at_the_fermi_level_per_eV_per_atom_of_its_element": {"Ta 5d": 0.51, "Nb 4d": 0.59, "Sn 5s": 0.041, "Sn 5p": 0.19, "C 2p": 0.09}}, "ground_state": {"method": "r²SCAN", "program": "our DFT code", "energy_above_hull_meV_per_atom": 90, "magnetic_order": "none"}, "notes_on_the_results": {"notes": ["Part of Ta 5d lies far down, among the s bands, which pull its lower mark down to −8.6 eV, so that isn't given as a value.", "Part of Sn 5p lies far down, among the s bands, which pull its lower mark down to −8.4 eV, so that isn't given as a value.", "Within 1.5 eV of the Fermi level the density of states, per eV and atom and averaged over about 0.1 eV, is highest (0.71) at +0.65 eV. Within 1.5 eV of the Fermi level it is lowest (0.23) at the lower end of that range."]}, "run_times": {"this_property": ["Our DFT code, r²SCAN single point with density of states (24 atoms, 192 k-points, 980-point k-mesh for the density of states): 3.6 min on 16 vCPUs (Intel Xeon)."]}}